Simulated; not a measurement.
{"formula": "Au4GaSn2Sb", "space_group": "P2/m", "property": "Mössbauer parameters", "of": {"nucleus": "119Sn"}, "method": {"name": "r²SCAN", "program": "dft", "known_error": "In our tests its isomer shifts missed 27 measured ones by 0.12 mm/s on average, and its splittings were typically a quarter off, and too large for tin(II)."}, "notes": ["The parameters are for atoms at rest. Velocities are for the γ ray of 23.87 keV. The splitting has the sign of eQVzz, for the excited level's tabulated quadrupole moment Q of −132 mb (Stone, IAEA, INDC(NDS)-0833, 2021). A site's number counts its element's sites in the structure's order.", "The isomer shift is against CaSnO₃ or SnO₂, from the density at the nucleus by a straight line that is fitted to the measured shifts of 27 sites. How well it ranks similar crystals hasn't been tested.", "Spin–orbit coupling is left out, which can move the gradients at and beside Au, Sn and Sb. In our tests it moved some heavy elements' by next to nothing, and Bi's in Bi₂Se₃ by over half."], "values": {"sites": {"Sn1": {"isomer_shift_mm_per_s": 2.25, "quadrupole_splitting_mm_per_s": -0.53, "Vzz_1e21_V_per_m2": 6.33, "asymmetry": 0.27, "Vzz_axis": "at 54° to its shortest bond (to Au)"}, "Sn2": {"isomer_shift_mm_per_s": 2.63, "quadrupole_splitting_mm_per_s": -0.43, "Vzz_1e21_V_per_m2": 5.19, "asymmetry": 0.12, "Vzz_axis": "towards a neighbouring Au"}}, "mean_isomer_shift_mm_per_s": 2.44}, "structure": {"cell": {"a": 6.731, "b": 4.148, "c": 6.843, "beta": 112.36}, "sites": [["Au", "2m", 0.241, 0, 0.7559], ["Au", "2n", 0.2303, 0.5, 0.232], ["Ga", "1a", 0, 0, 0], ["Sn", "1f", 0, 0.5, 0.5], ["Sn", "1g", 0.5, 0, 0.5], ["Sb", "1e", 0.5, 0.5, 0]], "relaxed_in": "r²SCAN", "starting_structure": "a calculated one from the Alexandria database"}, "ground_state": {"method": "r²SCAN", "program": "dft", "energy_above_hull_meV_per_atom": 66, "magnetic_order": "none"}, "notes_on_the_results": {"notes": ["At Sn2, a coarser mesh of k-points changes the quadrupole splitting by 0.02 mm/s.", "By Löwdin's projections, Sn1's valence shell holds 1.68 s and 2.61 p electrons, of which the p orbital along the axis of Vzz holds 0.82 electrons, and the two across it 0.90 each on average; Sn2's valence shell holds 1.76 s and 2.43 p electrons, of which the p orbital along the axis of Vzz holds 0.77 electrons, and the two across it 0.83 each on average. These counts move charge from anions to cations, so they compare only between sites with like neighbours, and to about 0.03 electron. In our tests an imbalance of under 0.2 electron followed the gradient poorly. In a few test crystals an s electron was worth about +3.6 mm/s of shift, and a p electron −0.4."]}, "run_times": {"this_property": ["r²SCAN single point with electric field gradients, 2 runs (8 atoms): 26 s (1,056 k-points) and 38 s (2,200 k-points) on 16 vCPUs (AMD EPYC).", "r²SCAN single point (8 atoms, 490 k-points): 15 s on 16 vCPUs (AMD EPYC).", "Together these used 21 vCPU-minutes."]}}